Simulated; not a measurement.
{"formula": "ScCrN2", "space_group": "R-3m", "property": "surface energy and band edges", "of": {"face": "(1 0 -1 1)", "termination": "half a plane of Cr, with N at 0.67 Å beneath it as cut"}, "method": {"name": "r²SCAN on a slab, with HSE06 for the band edges that are marked so", "program": "dft", "known_error": "Magnets with a gap are untested, and on ten faces of other crystals ionisation energies were on average 0.8 eV too low in r²SCAN and 0.4 eV off in HSE06, and up to 1.7 and 1.1 too low."}, "notes": ["The slab was started in the crystal's magnetic order, and no other was tried at the face.", "The band edges are the crystal's own, and leave out the face's states in the gap.", "The moments are sizes, for each element's outermost atoms, however deep those lie. Each is within a sphere whose radius is about 0.4 of its atom's shortest bond, so a change in that bond at the face changes the value by that alone.", "The cut leaves half of one plane on each side, and a face that ends in a whole plane can have very different values.", "The slab's atoms weren't shaken in DFT, so any distortion that orders the orbitals at the face may have been missed. In our tests with a U on six faces whose ions have a choice of orbitals, shaking lowered two surface energies, by 12 and 23%.", "The slab is bare and stoichiometric. A learned potential (PET-OMat) chose its cut and starting positions, from which r²SCAN relaxed it, with its middle held. A reconstruction may have been missed.", "The remaining notes are on the crystal's structure and ground state.", "r²SCAN can choose the wrong magnetic order, or give one to a crystal that really has none."], "caution": "The crystal's structure or ground state is in some doubt; see the notes after the results.", "values": {"surface_energy_J_per_m2": 2.55, "ionisation_energy_eV": 4.17, "electron_affinity_eV": 2.79, "ionisation_energy_hse06_eV": 4.73, "electron_affinity_hse06_eV": 2.26, "gap_at_face_eV": 0.82, "filled_surface_states_above_valence_top_eV": 0.21, "empty_surface_states_below_conduction_bottom_eV": 0.35, "tensile_surface_stress_averaged_over_directions_N_per_m": -0.5, "outer_atoms_move_out_from_slab_middle_A": {"Cr": -0.35}, "moment_within_spheres_of_topmost_atoms_μB": {"Cr": 1.82}, "their_moment_within_spheres_in_the_crystal_μB": {"Cr": 2.31}}, "structure": {"cell": {"a": 3.064, "c": 14.709}, "sites": [["Sc", "3a", 0, 0, 0], ["Cr", "3b", 0, 0, 0.5], ["N", "6c", 0, 0, 0.2449]], "relaxed_in": "r²SCAN", "starting_structure": "a calculated one from the Alexandria database", "slab": {"atoms": 96, "thickness_A": 15.7, "surface_cell": {"a": 6.12, "b": 9.97, "gamma": 90.0}}}, "ground_state": {"method": "r²SCAN", "program": "dft", "energy_above_hull_meV_per_atom": 0, "magnetic_order": "antiferromagnetic"}, "notes_on_the_results": {"notes": ["The cut breaks 19.7 Cr–N (2.10 to 2.13 Å), 13.1 Sc–N (2.20 Å) and 13.1 Sc–Sc (3.06 to 3.07 Å) bonds per nm², besides 19.7 Sc–Cr (3.00 to 3.04 Å) and 13.1 Cr–Cr (3.03 to 3.06 Å) contacts, for the two new faces together.", "Another cut of this face gives 2.92 J/m².", "Another cut of this face gives 2.7 J/m².", "The remaining notes are on the crystal's structure and ground state.", "A non-collinear magnetic order, of which none was calculated, is likely to be lower.", "In its magnetic order, a distortion shifts atoms by up to 0.04 Å, which is averaged out in the structure that is given.", "Without a U, the gap in r²SCAN of a compound with moments on an open d shell can be several times too narrow."]}, "run_times": {"this_property": ["The learned potential PET-OMat, first guess at the structure, which DFT may not use (16 atoms): 10 s on 4 vCPUs (AMD EPYC).", "The learned potential PET-OMat, screening and relaxations of candidate slabs, 4 runs: from 39 s (at most 96 atoms, 1 face) to 2.3 min (at most 96 atoms, 9 faces) on 16 vCPUs, summing to 5.8 min.", "r²SCAN relaxation in a fixed cell, 12 runs (spin-polarised, cell with vacuum): from 53 s (48 atoms, 9 k-points, 5 steps) to 9.6 min (96 atoms, 12 k-points, 6 steps) on 16 vCPUs, summing to 40 min.", "r²SCAN single point, 20 runs (spin-polarised): from 11 s (16 atoms, 195 k-points) to 5.1 min (96 atoms, 18 k-points, cell with vacuum) on 16 vCPUs, summing to 32 min.", "r²SCAN single point (16 atoms, 96 k-points, spin-polarised): 23 s on 4 vCPUs (Intel Xeon).", "r²SCAN single point with band energies, 6 runs (spin-polarised, cell with vacuum): from 2.6 min to 8.5 min (both of those: 96 atoms, 18 k-points, bands at 22 k-points) on 16 vCPUs, summing to 31 min.", "r²SCAN single point with band energies (16 atoms, 48 k-points, bands at 1 k-point, spin-polarised): 13 s on 4 vCPUs (Intel Xeon).", "HSE06 single point with band energies (16 atoms, 48 k-points, bands at 8 k-points, spin-polarised): 85 s on 16 vCPUs (Intel Xeon).", "HSE06 single point, 6 runs (spin-polarised, cell with vacuum): from 1.8 min (48 atoms, 4 k-points) to 13 min (64 atoms, 8 k-points) on 16 vCPUs, summing to 50 min.", "Together these used 43 vCPU-hours.", "These runs were for 6 cuts of its faces together."]}}